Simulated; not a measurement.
{"film": "amorphous InGaZnO₄ of low density (4.75 g/cm³)", "defect": "an oxygen vacancy", "method": "Plane-wave PAW DFT in VASP 6.6.1, with the potentials In_d, Ga_d_GW, Zn, O and H, at 450 eV, in a periodic amorphous cell of about 72 metal atoms, made self-consistent at the one k-point (¼, ¼, ¼). Each run begins with a rough one in PBEsol, which in a charged cell gives a BRMIX warning, as it starts from neutral atoms. Every run is a single point at a structure that r²SCAN relaxed in our DFT code, in a cell that a learned potential had quenched. A defect's structure is a minimum from a search about one site. It needn't be the lowest there, nor its charge the stable one. The cell has one defect for about 100 O, and a uniform background cancels any charge. Its O are matched to the perfect film's by the least movement, which also names any vacant site, and a distance from the defect is from the nearest of that site and its H. r²SCAN and LAK are meta-GGAs, and HSE06 is a screened hybrid. A shift is a core electron's binding energy, as XPS sees it, less its element's mean in the perfect cell. An initial-state shift has no hole, and is that of the depth of r²SCAN's 1s level, for the metals too. A shift with the hole comes from the cost in total energy of taking an electron from one atom's O 1s, In 3d, Ga 2p or Zn 2p shell and out of the cell, while the valence electrons relax, without spin, and the atoms and the other core electrons are held. That cost less the 1s level's depth is set against its mean over eight O, or two atoms of that metal, drawn at random from the perfect cell, and the difference is added to the initial-state shift. A defect's cell is aligned with the perfect one on the levels of the half of the atoms that lie furthest from the defect. The atoms described are any hydroxyl's O, the nearest metal to any H on metal and, where electrons are trapped, the nearby metal or pair of metals whose spheres gain most s electrons in r²SCAN. Beside an H, those must also match the metals that hold the electrons in our DFT code. If that leaves no O or no metal, the most changed one is added, which is that within 4 Å whose 1s level the defect moves most, up or down. In, Ga and Zn count as bonded to O within 2.65, 2.35 and 2.5 Å, and to H within 2.45, 2.2 and 2.25, and H to O within 1.3.", "film's_making": "The film is modelled by 8 cubic, periodic and stoichiometric cells of 168 atoms, with no surface and no hydrogen of their own. A learned potential cooled each from a melt, at 10 K/ps from 1,900 to 700 K, in a swollen box that it then released, which left it less dense, with wider voids. r²SCAN relaxed the cells to zero pressure, though a cube keeps a shear stress of about 1 GPa, and aged them: it put a vacancy (neutral, and +2) or a proton at each O, or a hydride beside each metal atom, relaxed, undid that and relaxed again, and kept any form that was over 0.04 eV lower with no O–O or metal–metal bond. A wider search can still find lower ones. A sputtered or ALD film isn't made so, and its structure may differ.", "known_errors": "An initial-state shift can have the wrong sign beside a defect: in our first 450 or so defects, r²SCAN's hole added 0.4 to 1.0 eV at a hydroxyl, and took 0.3 to 1.0 eV from a metal with trapped electrons, 0.2 ± 0.1 from a hydride's metal and 0.1 ± 0.2 from an O beside a vacancy. Beside a charged defect that was alone, with no free carriers, the shifts would be roughly 0.2 eV higher for each positive charge and lower for each negative one, which can be 100% of them, and that isn't added. The few drawn atoms leave the zero of the shifts with a hole unsure by about 0.04 eV, or 8% of a shift of 0.5 eV. In five defects' cells, a cutoff of 600 eV or four k-points moved r²SCAN's shifts by at most 0.01 eV, or 2% of their mean size. Between gases, such shifts were within about 5% of those of PySCF with all electrons, though each metal had only two or three gases. No larger cell was tried, and no second code has repeated a film.", "lab_check": "Against hydroxyls' measured O 1s shifts in eight crystalline hydroxides and oxyhydroxides, r²SCAN's were 14% (0.16 eV) off on average, mostly too small, which passes our bar of 25%. LAK's and HSE06's were 12% off. In amorphous InGaZnO₄, ZnGa₂O₄ and ZnAl₂O₄, seven separations of O 1s from a metal's line, less the same in that metal's own oxide, were 92% (0.23 eV) off in r²SCAN, which misses that bar, though the sources themselves scatter by 0.1 to 0.3 eV. The shifts of metal–metal bonds in GaSe and InSe had the right sign and were 33% too small, but are too few for a test. No shift at a vacancy or a hydride was checked.", "series": "XPS shifts: oxygen vacancies in amorphous InGaZnO₄ of low density (4.75 g/cm³)", "cell": {"name": "cell 8, site 99", "atoms_with_no_defect": "In24 Ga24 Zn24 O96", "side_Å": 13.98, "film's_density_g/cm³": 4.75}, "charge": "+2", "metals_about_the_vacant_site_in_the_perfect_film": "In2GaZn", "atoms_within_4_Å_of_the_defect_or_described_below,_by_their_numbers_in_this_cell,_xyz_in_Å": "the vacant site: 0.00 0.00 0.00; O 78: -1.04 1.59 0.87; Ga 42: -1.95 -0.01 0.82; O 125: -1.04 -1.65 0.87; In 16: 1.17 1.59 0.90; O 131: -0.29 -1.84 -1.91; In 6: 1.88 -1.30 -1.41; O 165: 2.69 0.25 -0.08; O 147: 0.59 2.49 -0.95; O 166: -2.82 -0.15 -0.77; Zn 50: -0.71 -0.28 -2.83; Ga 47: -1.21 -2.78 -0.55; O 144: 2.00 -2.39 0.37; O 132: 1.28 0.06 -2.90; Ga 28: -1.11 2.97 -0.37; O 84: 0.81 1.34 2.91; Zn 57: 1.44 2.01 -2.60; O 160: -2.79 -0.35 2.44; O 127: 0.13 -1.83 3.32; Zn 61: -1.69 -2.17 2.66; Ga 38: 0.45 -0.14 3.92; O 77: -1.77 1.08 -3.40", "about_this_form": ["The perfect film here is a lower form of the cell, to which the search for this defect led, though the drawn atoms are the first form's.", "The film doesn't go back once this defect is undone, so its changes include a lasting rearrangement."], "atoms": [{"line": "O 1s of atom 165", "is": "the most changed O within 4 Å", "neighbours_(and_how_many_O_each_metal_has)": "Ga at 1.96 Å (4 O), In at 2.19 Å (5 O), In at 2.21 Å (5 O), In at 2.25 Å (5 O)", "from_the_defect_Å": 2.71, "in_the_perfect_film": "Ga at 1.90 Å (4 O), In at 2.13 Å (5 O), In at 2.23 Å (6 O), In at 2.43 Å (6 O)", "moved_from_there_Å": 0.17, "initial-state_shift_in_r²SCAN_eV": 1.4, "of_which_the_change_from_the_perfect_film_eV": 0.81, "shift_with_the_hole_eV": {"r²SCAN": 1.13, "LAK": 1.17, "HSE06": 1.23}}, {"line": "Zn 2p of atom 50", "is": "the most changed metal within 4 Å", "neighbours": "O at 1.81, 1.86 and 2.03 Å; nearest metal In at 3.13 Å", "from_the_defect_Å": 2.93, "in_the_perfect_film": "O at 1.89, 1.96, 2.18, 2.25 and 2.26 Å; nearest metal In at 2.85 Å", "moved_from_there_Å": 0.84, "initial-state_shift_in_r²SCAN_eV": 0.93, "of_which_the_change_from_the_perfect_film_eV": 0.86, "shift_with_the_hole_eV": {"r²SCAN": 0.85, "LAK": 0.86, "HSE06": 0.87}}], "other_atoms_within_4_Å": {"columns": "the atom (and its neighbours), its distance from the defect in Å, its initial-state shift in r²SCAN, and the change in that from the perfect film, in eV", "rows": ["O 78 (InGa2) 2.09 0.62 0.63", "Ga 42 (4 O) 2.12 0.27 0.06", "O 125 (Ga2Zn, was InGaZn) 2.14 0.13 0.55", "In 16 (5 O, was 6 O) 2.17 0.98 0.63", "O 131 (InGaZn2) 2.67 0.82 0.50", "In 6 (5 O, was 6 O) 2.68 0.57 0.74", "O 147 (InGaZn) 2.73 0.31 0.33", "O 166 (In2Ga, was In2GaZn) 2.93 0.31 -0.17", "Ga 47 (4 O) 3.08 0.02 0.46", "O 144 (In3) 3.14 -0.11 0.45", "O 132 (In2Zn2) 3.17 0.51 0.37", "Ga 28 (4 O) 3.19 0.40 0.38", "O 84 (InGaZn) 3.31 0.55 0.30", "Zn 57 (4 O) 3.59 0.40 0.03", "O 160 (InGa2Zn, was Ga2Zn) 3.72 0.41 -0.10", "O 127 (Ga2Zn) 3.80 0.30 0.18", "Zn 61 (4 O) 3.82 0.27 0.47", "Ga 38 (4 O) 3.95 0.36 0.12", "O 77 (In2Zn) 3.98 0.16 0.30"]}, "initial-state_shifts_in_r²SCAN_of_the_cell's_95_O": {"mean_change_from_the_perfect_film_of_the_12_within_4_Å_eV": 0.35, "greatest_eV": {"here": 1.4, "at_the_same_sites_in_the_perfect_film": 0.79}, "number_over_+0.8_eV": {"here": 3, "at_the_same_sites_in_the_perfect_film": 0}}, "rough_addition_to_the_shifts_beside_the_defect_if_it_were_alone,_with_no_background_or_free_carriers,_as_a_point_charge_in_the_film's_calculated_static_permittivity_eV": 0.6, "mean_seconds_for_one_hole_on_16_vCPUs,_with_the_last_two_starting_from_r²SCAN's_orbitals": {"the start in PBEsol": 387, "r²SCAN": 694, "LAK": 810, "HSE06": 3702}, "run_times": ["r²SCAN ground state, with core levels and field gradients, in VASP, 2 runs (167 to 168 atoms): 632 to 1,018 s each on 16 vCPUs (AMD EPYC, Intel Xeon).", "single points with a core hole in r²SCAN, then LAK, then HSE06, in VASP, 2 runs (167 atoms): 5,579 to 5,608 s each on 16 vCPUs (AMD EPYC).", "LAK ground state, with core levels and field gradients, in VASP (167 atoms): 1,240 s on 16 vCPUs (AMD EPYC).", "HSE06 ground state, with core levels and field gradients, in VASP (167 atoms): 4,499 s on 16 vCPUs (AMD EPYC)."]}